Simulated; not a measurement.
{"material": "amorphous As₂₈Ge₂₀Se₂₈Te₂₄", "family": "selector and phase-change alloys", "design": {"base": "Se", "second": "Te", "second_percent": 24, "third": "Ge", "third_percent": 20, "fourth": "As", "fourth_percent": 28}, "nominal_atomic_percent": {"As": 28.0, "Ge": 20.0, "Se": 28.0, "Te": 24.0}, "method": "One cell of this glass, which learned potentials quenched from the melt and DFT then relaxed. One cell's values scatter about the glass's. The melts were cooled under a load, which was chosen to bring six trial glasses near their measured densities. So fast a quench leaves more disorder than a real glass has, and the composition may really crystallise or unmix. VASP then calculated the cells in r²SCAN+rVV10 at one k-point, without spin. A cell counts as relaxed if no force is over 0.15 eV/Å. A learned potential proposes how the ions follow a strain or a field, and directions in which it slides are pinned. That can leave one cell's modulus a fifth too high. The moduli are Voigt's averages, an upper bound. Neighbours are counted within 0.4 Å of the sum of their covalent radii but not across four-membered rings, and their means are over the atoms. The mean bond length averages each kind of bond's median. The formation energy is from the elements' crystals and molecules, whose runs had their own cutoff and k-meshes, with no correction. The electrons' responses are plain r²SCAN's. The spectrum is of independent electrons on a finer mesh, with the empty bands raised by HSE06's shift. Tauc's line is fitted where α is 100,000 to 400,000 per cm. The index is at 1550 nm, from that spectrum alone. The index leaves out the defects' absorption, below the Tauc gap or under 0.25 eV in r²SCAN. A nearly gapless cell's index can be a fifth from the others'.", "check_against_measurements": {"summary": "Against measurements on chalcogenide films and glasses, this method's mean error, and its root-mean-square error in a change, were: density 3% low and 4% (32 cases, and 1 with no value); Young's modulus 14% low and 20% (32 cases); index 7% high and 11% (18 cases); dielectric constant κ 4% high and 24% (8 cases, and 2 with no value); Tauc gap 22% low and 29% (27 cases). Over amorphous materials of all sorts, they were 1% high and 2% for 50 bond lengths, and 1% high and 13% for 53 coordination numbers. Between like materials the Tauc gap did no better than predicting no change. There were too few cases to judge dielectric constant κ. No formation energy or thermal conductivity was compared.", "properties": {"density": {"bar": "met", "least_change_taken_as_resolved": "10%"}, "Young's modulus": {"bar": "missed, with an error in a change of 20%, against a bar of 13% and 44% for predicting no change", "least_change_taken_as_resolved": "22%"}, "refractive index": {"bar": "missed, with an error in a change of 11%, against a bar of 3.5% and 22% for predicting no change", "least_change_taken_as_resolved": "13%"}, "mean bond length": {"bar": "missed, with an error in a change of 2.7% among films, against a bar of 2% and 22% for predicting no change", "least_change_taken_as_resolved": "4%"}, "mean coordination number": {"bar": "missed, with an error in a change of 13% (15% among films), against a bar of 10% and 69% for predicting no change", "least_change_taken_as_resolved": "17%"}}, "failed": {"Tauc gap, between like materials": "an error in a change of 29%, against a bar of 9% and 24% for predicting no change"}}, "atoms_in_the_cell": {"As": 28, "Ge": 20, "Se": 28, "Te": 24}, "density_g_per_cm3": 4.733, "youngs_modulus_gpa": 17.668, "mean_coordination": 2.7, "mean_bond_length_angstrom": 2.499, "formation_energy_ev_per_atom": -0.039, "bulk_modulus_gpa": 12.482, "shear_modulus_gpa": 6.989, "failures": [], "structure_from_the_learned_potential": {"cubic_cell_side_angstrom": 14.503, "positions_angstrom": {"As": [[3.639, 8.252, 7.522], [14.079, 1.818, 8.8], [13.369, 4.457, 0.36], [8.635, 2.09, 10.937], [7.878, 3.175, 2.345], [13.098, 6.278, 13.213], [3.563, 10.704, 7.051], [1.328, 7.655, 6.988], [11.717, 12.063, 0.14], [5.818, 4.526, 2.395], [1.91, 3.517, 5.247], [2.963, 10.476, 4.645], [8.105, 1.624, 0.411], [1.292, 0.558, 2.27], [5.928, 4.137, 12.965], [3.994, 6.688, 14.258], [9.731, 12.579, 13.207], [8.508, 5.391, 9.521], [13.533, 2.746, 13.102], [10.575, 8.639, 13.048], [6.687, 10.137, 2.056], [11.755, 2.566, 8.135], [7.895, 8.974, 9.675], [10.823, 5.731, 2.73], [6.215, 5.746, 0.321], [5.972, 12.097, 3.45], [1.423, 12.392, 4.641], [13.937, 11.159, 5.598]], "Ge": [[5.465, 0.694, 10.023], [10.546, 8.475, 0.989], [14.274, 2.139, 5.193], [4.4, 2.812, 1.495], [10.451, 10.945, 6.257], [6.861, 1.289, 3.568], [4.865, 10.331, 0.382], [1.398, 8.558, 4.686], [7.35, 6.047, 7.437], [11.018, 4.136, 0.811], [13.574, 9.071, 7.708], [8.207, 3.259, 13.096], [3.836, 12.449, 11.651], [11.388, 14.31, 10.35], [10.402, 7.259, 6.499], [1.609, 9.906, 10.098], [5.293, 2.944, 7.051], [1.454, 2.798, 13.431], [1.12, 5.79, 10.82], [3.539, 7.825, 1.913]], "Se": [[9.825, 4.967, 13.403], [14.023, 8.807, 10.173], [7.273, 0.145, 11.468], [3.438, 8.347, 9.899], [4.518, 1.034, 3.08], [3.338, 0.215, 11.074], [13.772, 9.363, 4.025], [9.888, 8.997, 4.988], [8.94, 7.043, 2.058], [5.715, 2.979, 9.434], [12.169, 3.097, 5.84], [2.704, 9.949, 1.297], [1.847, 11.196, 12.097], [13.769, 0.064, 10.399], [6.645, 10.85, 5.449], [0.91, 6.806, 13.123], [5.02, 8.639, 13.191], [13.666, 1.564, 2.961], [1.857, 6.764, 3.184], [12.472, 7.232, 1.744], [1.614, 11.441, 8.281], [8.977, 5.498, 5.791], [10.662, 12.163, 11.032], [6.929, 8.409, 7.573], [5.144, 2.031, 13.889], [10.673, 1.382, 11.962], [11.419, 10.365, 8.33], [5.239, 5.305, 6.673]], "Te": [[1.526, 5.024, 7.396], [5.643, 8.185, 3.442], [8.515, 10.29, 13.093], [7.108, 6.889, 11.145], [1.518, 0.28, 14.172], [12.735, 10.061, 13.358], [8.088, 13.546, 2.925], [11.89, 12.63, 4.853], [7.346, 1.651, 6.112], [0.069, 0.141, 6.842], [10.629, 10.802, 2.155], [2.09, 3.957, 1.223], [2.686, 3.643, 11.376], [10.12, 7.551, 9.173], [5.448, 11.512, 9.831], [5.205, 12.666, 13.888], [10.49, 0.275, 7.999], [5.303, 13.578, 8.004], [12.773, 6.505, 6.94], [8.233, 12.178, 6.92], [13.161, 4.497, 11.141], [10.619, 1.591, 1.254], [0.573, 12.542, 2.191], [2.994, 1.669, 6.766]]}}, "structure_relaxed_by_dft": {"cubic_cell_side_angstrom": 14.574, "positions_angstrom": {"As": [[3.626, 8.209, 7.622], [14.243, 1.945, 8.793], [13.448, 4.569, 0.365], [8.644, 2.169, 11.047], [7.863, 3.216, 2.438], [13.125, 6.388, 13.313], [3.609, 10.659, 7.139], [1.301, 7.557, 7.108], [11.727, 12.18, 14.543], [5.774, 4.533, 2.402], [1.979, 3.426, 5.158], [2.99, 10.443, 4.735], [8.182, 1.699, 0.477], [1.305, 0.467, 2.247], [5.95, 4.181, 13.041], [3.955, 6.666, 14.398], [9.717, 12.703, 13.129], [8.584, 5.425, 9.539], [13.557, 2.79, 13.239], [10.585, 8.674, 12.97], [6.643, 10.257, 2.057], [11.945, 2.827, 8.091], [7.833, 9.018, 9.562], [11.005, 5.914, 2.74], [6.216, 5.78, 0.355], [5.98, 12.184, 3.55], [1.44, 12.381, 4.723], [14.053, 11.171, 5.7]], "Ge": [[5.474, 0.672, 10.056], [10.537, 8.572, 0.865], [14.363, 2.098, 5.109], [4.363, 2.82, 1.487], [10.556, 10.947, 6.307], [6.809, 1.295, 3.597], [4.77, 10.36, 0.435], [1.439, 8.494, 4.812], [7.448, 5.986, 7.426], [11.08, 4.268, 0.85], [13.722, 9.097, 7.815], [8.247, 3.337, 13.23], [3.82, 12.506, 11.704], [11.448, 14.555, 10.362], [10.55, 7.251, 6.564], [1.635, 9.925, 10.197], [5.316, 2.882, 7.042], [1.42, 2.741, 13.537], [1.106, 5.83, 10.977], [3.538, 7.811, 1.983]], "Se": [[9.822, 5.088, 13.559], [14.13, 8.807, 10.268], [7.252, 0.221, 11.562], [3.478, 8.375, 10.006], [4.475, 1.031, 3.075], [3.332, 0.192, 11.107], [13.895, 9.339, 4.12], [10.024, 8.978, 5.052], [9.049, 7.161, 2.132], [5.661, 2.959, 9.437], [12.312, 3.168, 5.739], [2.63, 9.909, 1.386], [1.829, 11.265, 12.168], [13.837, 0.259, 10.453], [6.79, 10.856, 5.475], [0.848, 6.998, 13.223], [4.934, 8.67, 13.325], [13.712, 1.44, 2.904], [1.982, 6.666, 3.358], [12.56, 7.414, 1.551], [1.676, 11.457, 8.365], [9.202, 5.426, 5.868], [10.666, 12.386, 10.936], [6.916, 8.34, 7.483], [5.188, 2.073, 13.966], [10.689, 1.451, 12.059], [11.507, 10.382, 8.397], [5.335, 5.248, 6.656]], "Te": [[1.67, 4.872, 7.329], [5.681, 8.241, 3.442], [8.553, 10.369, 12.94], [7.135, 6.939, 11.098], [1.529, 0.199, 14.224], [12.691, 10.163, 13.212], [8.052, 13.64, 2.92], [12.012, 12.612, 4.922], [7.352, 1.536, 6.144], [0.031, 0.171, 6.873], [10.625, 10.935, 1.96], [2.02, 3.911, 1.259], [2.648, 3.648, 11.496], [10.142, 7.663, 9.19], [5.601, 11.619, 10.014], [5.116, 12.684, 13.984], [10.569, 0.584, 8.037], [5.336, 13.556, 8.077], [12.885, 6.514, 7.228], [8.353, 12.21, 6.926], [13.25, 4.48, 11.251], [10.686, 1.735, 1.3], [0.611, 12.526, 2.261], [3.021, 1.563, 6.691]]}}, "run_times": ["melt and quench on a learned NEP in LAMMPS, and an anneal on PET-MAD-S 1.6, 6 runs (100 atoms): 939 to 1,205 s each on 4 vCPUs (AMD EPYC).", "r²SCAN+rVV10 relaxation in VASP, 6 runs (100 atoms): 367 to 1,612 s each on 16 vCPUs (AMD EPYC).", "r²SCAN response to a field in VASP, 3 runs (100 atoms): 1,968 to 2,941 s each on 16 vCPUs (AMD EPYC).", "r²SCAN+rVV10 force constants in VASP, 3 runs (100 atoms): 437 to 811 s each on 16 vCPUs (AMD EPYC).", "r²SCAN+rVV10 elastic constants in VASP, 6 runs (100 atoms): 683 to 1,095 s each on 16 vCPUs (AMD EPYC, Intel Xeon).", "HSE06 levels in VASP, 4 runs (100 atoms): 269 to 322 s each on 16 vCPUs (AMD EPYC).", "r²SCAN optical spectrum in VASP, 4 runs (100 atoms): 424 to 1,045 s each on 16 vCPUs (AMD EPYC).", "r²SCAN response to a field in VASP, with no result: 102 s on 16 vCPUs (AMD EPYC)."]}